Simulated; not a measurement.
{"formula": "Na2Li3CoO4", "space_group": "Pnnm", "property": "band gap and magnetic moments under pressure", "method": {"name": "r²SCAN+U (U = 2.3 eV on Co), from cells of slightly less and more volume with the shape and atoms relaxed, at 0 K", "program": "dft", "known_error": "In our tests of r²SCAN on nine mostly stiff crystals without moments, the gap's dE/d ln V was on average 1.0 eV from the measured one and its dE/dP 7 meV per GPa, though a soft crystal's error per GPa can be many times that, and those tests say nothing of a magnet's slopes."}, "notes": ["The remaining notes are on the crystal's structure and ground state.", "In our tests on oxides, the gap in r²SCAN with a U missed measured ones by 0.5 eV on average, and was about as often too wide as too narrow.", "r²SCAN+U can choose the wrong magnetic order, or give one to a crystal that really has none."], "caution": "Some of these results are doubtful; see the notes after them.", "structure": {"cell": {"a": 7.913, "b": 8.1, "c": 6.524}, "sites": [["Na", "4e", 0, 0, 0.2423], ["Na", "4g", 0.2589, 0.2451, 0], ["Li", "4g", 0.2639, 0.9055, 0], ["Li", "8h", 0.0147, 0.3496, 0.2567], ["Co", "4g", 0.2239, 0.6143, 0], ["O", "4g", 0.0444, 0.774, 0], ["O", "4g", 0.4395, 0.7192, 0], ["O", "8h", 0.1962, 0.5141, 0.2499]], "relaxed_in": "r²SCAN+U (U = 2.3 eV on Co)", "starting_structure": "a calculated one from the Materials Project"}, "values": {"gap_slope_with_pressure_meV_per_GPa": 1.9, "gap_slope_with_log_volume_eV": -0.14, "least_direct_gap_slope_with_log_volume_eV": -0.15, "log_moment_slope_with_log_volume": 0.03, "hydrostatic_bulk_modulus_GPa": 75.8}, "ground_state": {"method": "r²SCAN+U", "program": "dft", "energy_above_hull_meV_per_atom": 0, "band_gap_eV": 1.89, "magnetic_order": "antiferromagnetic"}, "notes_on_the_results": {"notes": ["With 2% less and more volume (steps of 0.02 in ln V), and the shape and atoms relaxed, in the same magnetic order, the pressure changes by +1.58 and −1.45 GPa, which is a bulk modulus of 75.8 GPa. Each 1% of volume changes a by 0.37%, b by 0.42% and c by 0.22%.", "The r²SCAN+U gap changes by +3 meV when squeezed and by −3 meV when stretched, so dE/d ln V is −0.14 eV and dE/dP is 1.9 meV per GPa.", "The gap stays direct, so the least direct gap has nearly the same slope.", "The integral of the spin density's size, which is 0.41 μB per atom, changes by −0.07% when squeezed and by +0.07% when stretched, so d ln m/d ln V is 0.03.", "A slope of under 1 eV in the volume is within the method's error, so even its sign is unsure."]}, "run_times": {"this_property": ["r²SCAN+U relaxation in a fixed cell, 6 runs (40 atoms, 96 k-points, spin-polarised): from 68 s (2 steps) to 2.1 min (6 steps) on 16 vCPUs (AMD EPYC), summing to 10 min.", "r²SCAN+U single point with band energies, 3 runs (40 atoms, 96 k-points, bands at 35 k-points, spin-polarised): 58 to 70 s each on 16 vCPUs (AMD EPYC), summing to 3.1 min.", "Together these used 3.5 vCPU-hours."]}}